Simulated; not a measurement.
{"formula": "NaRuF5", "space_group": "C2/c", "property": "refractive index and optical absorption", "method": {"name": "r²SCAN by independent particles, moved to HSE06's gap, without excitons, local fields, phonons or spin–orbit coupling", "program": "dft", "known_error": "We have no test on magnets, and in our tests on 54 other crystals with direct gaps over 1.2 eV, it missed the refractive index measured below the gap by 3% on average."}, "notes": ["The onsets share the error of HSE06's gap. In our one test on a magnet of a 4d or 5d metal HSE06's gap was about 2 eV wider than the measured one, and in 44 magnetic insulators of 3d metals it missed by 0.7 eV on average.", "Coordinates of k are in the reciprocal axes of the conventional cell.", "The remaining notes are on the crystal's structure and ground state.", "r²SCAN can choose the wrong magnetic order, or give one to a crystal that really has none."], "caution": "Some of these results are doubtful; see the notes after them.", "values": {"refractive_index_at_long_wavelengths": 1.62, "electronic_permittivity": 2.61, "refractive_index_at_589_nm": 1.66, "refractive_index_at_589_nm_by_polarisation": {"along b": 1.6, "nearly perpendicular to the bc plane": 1.65, "at 4° from c": 1.74}, "birefringence_at_long_wavelengths": 0.082, "birefringence_at_589_nm": 0.14, "abbe_number": 16, "onset_of_direct_absorption_at_1_per_μm_eV": 3.52, "onset_above_band_gap_eV": 0.75, "onset_of_direct_absorption_at_10_per_μm_eV": 3.59, "direct_absorption_at_589_nm_per_μm": 0, "efficiency_of_an_ideal_solar_cell_0.5_μm_thick_by_direct_absorption_percent": 1.9}, "structure": {"cell": {"a": 9.07, "b": 6.608, "c": 7.535, "beta": 114.58}, "sites": [["Na", "4e", 0, 0.469, 0.25], ["Ru", "4a", 0, 0, 0], ["F", "4e", 0, 0.0928, 0.25], ["F", "8f", 0.0182, 0.2886, 0.9693], ["F", "8f", 0.2245, 0.0252, 0.6189]], "relaxed_in": "r²SCAN", "starting_structure": "a calculated one from the Alexandria database"}, "ground_state": {"method": "r²SCAN", "program": "dft", "energy_above_hull_meV_per_atom": 5, "magnetic_order": "antiferromagnetic"}, "notes_on_the_results": {"notes": ["Every transition is moved up by 1.85 eV, which makes the least direct gap 2.78 eV, as in HSE06. That is also its band gap, to within 0.02 eV.", "The transition across r²SCAN's least direct gap, at the zone-boundary point k = (0, 0, 0.5), is forbidden or nearly so: its Kane energy 2|p|²/m is under 0.01 eV. No transition at that point up to 3.0 eV higher has a mean Kane energy of 1 eV.", "Direct absorption that is under 1 per μm, but can still matter in a thick piece, begins at the least direct gap of 2.78 eV.", "Some polarisation reaches 1 per μm at 3.50 eV, and at 3.73 eV all of them do, a spread of 0.23 eV. The first polarisation lies at 7° from c and the last along b, 90° apart.", "Up to 10 eV, the mean ε₂, smoothed by 0.1 eV, has peaks of 1.6 at 4.1 eV, 3.4 at 6.7 eV, 1.7 at 7.3 eV and 2.3 at 9.2 eV.", "Sunlight (AM1.5G) offers 3.4 mA/cm² above the band gap of 2.77 eV, of which a film 500 nm thick on a mirror, with no reflection at its front, absorbs 0.9. With only the radiative loss of a perfect absorber with that gap, a film's efficiency would be 1.9%. That is as uncertain as the absorption near the edge.", "The shift exceeds the gap that it corrects, so the strength of the absorption near the edge is uncertain. Where that absorption is strong, the index is uncertain too, even at long wavelengths. In a magnet one shift for all transitions is crude, and those within an ion's own shell, which colour many such crystals, are missing.", "The remaining notes are on the crystal's structure and ground state.", "Without a U, the gap in r²SCAN of a compound with moments on an open d shell can be several times too narrow.", "The ground state leaves out spin–orbit coupling, which is strong on Ru, and can change or remove the moments, and with them the order and any gap."]}, "run_times": {"this_property": ["HSE06 single point with band energies (14 atoms, 45 k-points, bands at 7 k-points, spin-polarised): 34 s on 16 vCPUs (AMD EPYC).", "r²SCAN single point with independent-particle optics (14 atoms, 192 k-points, 114 bands, k·p interpolation between the k-points, spin-polarised): 89 s on 16 vCPUs (Intel Xeon).", "r²SCAN single point with independent-particle optics (14 atoms, 192 k-points, 1 k-point for the optics, 29 empty bands, spin-polarised): 58 s on 16 vCPUs (Intel Xeon).", "Together these used 48 vCPU-minutes."]}}